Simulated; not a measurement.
{"material": "PdSn₃ on GaSb(001)", "family": "metallic compounds on III–V and II–VI semiconductors", "design": {"semiconductor": "GaSb", "face": "(001)", "contact": "PdSn3"}, "name": "PdSn₃ on GaSb(001)", "semiconductor": "GaSb", "semiconductor_face": "(001)", "contact": "PdSn3", "contact_structure": "relaxed from COD 1536193", "contact_space_group": "Cmce", "spin": "none, so any magnetic order is left out", "terminating_element": null, "segregated_element": null, "method": "Periodic cells of alternating semiconductor and contact, each with two interfaces and its own orientation of the contact, which takes the strain. The learned potential PET-MAD chose each cell's endings and arrangement. Our DFT code then relaxed all but the semiconductor's middle in r²SCAN (PAW, 480 eV). A barrier joins r²SCAN's Fermi level to the bulk's HSE06 band edges through the electrostatic potential in that middle, with spin–orbit coupling in the valence edge. It and the interface energy are means of the cell's two interfaces. The interface energy is against the bulk semiconductor and the strained contact, whose strain energy is the learned potential's, at the chemical potentials given, which are in the middle of any range that is left free, and against the pure element for any added atoms. That with no reservoir has each cell at the potentials that favour it least, of those that the two crystals allow. A relaxation has settled once its forces are under 0.12 eV/Å and the next step promises under 0.03 eV, or once they are under 0.35 eV/Å and two steps have gained under 0.03 eV.", "check_against_measurements": {"summary": "This method failed its comparison with measurements on such contacts. Against 47 published barriers of cleanly laid contacts on III–V crystals, nearly all pure metals and two on an antimony-covered face, it was 0.30 eV off (root mean square), and 0.19 eV too low on average. The difference between two contacts on one crystal was 0.22 eV off, which is worse than the 0.17 eV of predicting none, though the difference between two semiconductors under one metal did beat that. These compounds, the ordered alloys and interface energies are unchecked. So these values are this method's, and aren't known to be a real contact's.", "properties": {}}, "notes": ["every interface is clean and at 0 K; the search lets the outer 3 to 4 Å of each crystal mix, which for a reactive metal can take up most or all of the contact, as that may be only 11 Å thick", "the search is short and can miss the lowest arrangement, and the barriers have no image lowering or band bending", "the k-mesh is shifted to leave out the zone's centre, so states at a band's very edge aren't sampled; a negative barrier means that the Fermi level lies in the band, and its size is rough", "VASP supplied the band edges' small steps from the k-mesh to the true extrema, and the spin–orbit shift"], "caution": "Some of these results are doubtful; see the notes after them.", "electron_barrier_eV": 0.42, "hole_barrier_eV": 0.12, "hse06_band_gap_eV": 0.54, "interface_energy_J_per_m2": 0.36, "interface_energy_with_no_reservoir_J_per_m2": 0.68, "values_are": "means over the cells", "cells_without_a_result": 0, "barrier_standard_error_eV": 0.08, "barrier_standard_error_is": "from the 0.14 eV by which such a contact's cells usually scatter", "chemical_potentials_against_the_elements_eV": {"Ga": -0.23, "Sb": -0.23, "Pd": -0.6, "Sn": -0.2}, "cells": [{"contact_face": "(001)", "contact_strains_percent": [6.1, -5.4], "area_angstrom2": 56.4, "formula": "Ga21Pd12Sb24Sn29", "electron_barrier_eV": 0.45, "hole_barrier_eV": 0.09, "interface_energy_J_per_m2": 0.44, "k_mesh": [6, 4, 1], "largest_force_eV_per_angstrom": 0.076, "relaxation_settled": true, "thickest_mixed_layer_angstrom": 0.0, "contact_atoms": 41, "contact_atoms_over_3.6_angstrom_from_the_semiconductors": 32, "structure_from_the_learned_potential": {"lattice_angstrom": [[4.336, 4.336, 0.0], [-8.672, 4.336, 0.0], [2.325, -1.751, 40.383]], "species": ["Sn", "Sn", "Sn", "Sn", "Sn", "Pd", "Pd", "Sn", "Pd", "Sn", "Sn", "Sb", "Sb", "Sb", "Ga", "Ga", "Ga", "Sb", "Sb", "Sb", "Ga", "Ga", "Ga", "Sb", "Sb", "Sb", "Ga", "Ga", "Ga", "Sb", "Sb", "Sb", "Ga", "Ga", "Ga", "Sb", "Sb", "Sb", "Ga", "Ga", "Ga", "Sb", "Sb", "Sb", "Ga", "Ga", "Ga", "Sb", "Sb", "Sb", "Ga", "Ga", "Ga", "Sb", "Sb", "Sb", "Sn", "Sn", "Pd", "Pd", "Pd", "Sn", "Sn", "Sn", "Sn", "Sn", "Sn", "Pd", "Pd", "Sn", "Sn", "Sn", "Sn", "Sn", "Sn", "Pd", "Pd", "Sn", "Sn", "Sn", "Sn", "Sn", "Sn", "Pd", "Pd", "Sn"], "cartesian_positions_angstrom": [[-1.43, 6.854, -15.415], [-1.761, 2.458, -15.064], [0.499, 4.47, -14.449], [-3.458, 4.835, -13.965], [-4.305, 8.036, -13.694], [-6.025, 4.232, -13.284], [0.354, 2.016, -13.312], [-0.341, 6.43, -12.369], [-2.938, 6.435, -11.793], [-6.084, 6.549, -11.692], [-1.756, 2.205, -11.649], [-6.552, 4.155, -10.091], [-2.215, 4.528, -10.044], [2.181, 4.357, -9.845], [-4.388, 4.282, -8.504], [-0.086, 4.388, -8.432], [-8.621, 4.343, -8.402], [-4.34, 6.469, -6.926], [0.0, 2.195, -6.909], [0.004, 6.524, -6.884], [-2.168, 2.168, -5.366], [-2.168, 6.504, -5.366], [2.168, 2.168, -5.366], [-2.168, 4.336, -3.833], [-6.504, 4.336, -3.833], [2.168, 4.336, -3.833], [4.336, 4.336, -2.3], [0.0, 4.336, -2.3], [-4.336, 4.336, -2.3], [0.0, 2.168, -0.766], [0.0, 6.504, -0.766], [-4.336, 6.504, -0.766], [-2.168, 6.504, 0.766], [2.168, 2.168, 0.766], [-2.168, 2.168, 0.766], [-6.504, 4.336, 2.3], [2.168, 4.336, 2.3], [-2.168, 4.336, 2.3], [0.0, 4.336, 3.833], [-4.336, 4.336, 3.833], [0.0, 0.0, 3.833], [0.0, 6.504, 5.366], [-4.336, 6.504, 5.366], [0.0, 2.168, 5.366], [2.179, 2.184, 6.909], [-2.176, 2.152, 6.911], [-2.171, 6.518, 6.897], [-2.144, 4.342, 8.419], [-6.447, 4.344, 8.443], [2.106, 4.332, 8.474], [0.019, 0.112, 9.881], [-4.254, 4.189, 10.001], [-0.085, 4.255, 10.096], [-4.35, 6.538, 11.251], [-0.303, 2.07, 11.639], [-4.095, 2.079, 11.686], [2.146, 2.704, 13.03], [-2.262, 7.055, 13.106], [2.184, 5.398, 13.417], [-4.156, 2.79, 14.424], [-6.233, 4.898, 14.601], [-3.56, 5.342, 15.102], [-0.177, 0.286, 15.133], [0.226, 4.545, 15.261], [-1.985, 2.578, 16.038], [-5.76, 3.094, 16.54], [2.072, 2.472, 16.451], [-4.033, 7.083, 17.342], [-1.893, 4.96, 17.494], [-4.379, 4.557, 18.607], [0.589, 0.839, 18.675], [0.704, 5.166, 18.523], [2.772, 3.041, 19.53], [-1.491, 2.972, 19.44], [-2.2, 6.678, 19.69], [-6.166, 4.875, 20.765], [-3.951, 2.686, 20.745], [-3.582, 5.197, 21.851], [0.029, 0.27, 21.989], [0.038, 4.533, 21.86], [2.13, 2.46, 22.831], [-2.019, 2.41, 22.811], [-5.73, 3.023, 22.978], [-3.97, 6.954, 23.91], [-1.729, 4.847, 24.183], [-4.193, 4.335, 25.116]]}, "structure_relaxed_in_r2scan": {"lattice_angstrom": [[4.336, 4.336, 0.0], [-8.672, 4.336, 0.0], [2.326, -1.701, 40.372]], "species": ["Sn", "Sn", "Sn", "Sn", "Sn", "Pd", "Pd", "Sn", "Pd", "Sn", "Sn", "Sb", "Sb", "Sb", "Ga", "Ga", "Ga", "Sb", "Sb", "Sb", "Ga", "Ga", "Ga", "Sb", "Sb", "Sb", "Ga", "Ga", "Ga", "Sb", "Sb", "Sb", "Ga", "Ga", "Ga", "Sb", "Sb", "Sb", "Ga", "Ga", "Ga", "Sb", "Sb", "Sb", "Ga", "Ga", "Ga", "Sb", "Sb", "Sb", "Ga", "Ga", "Ga", "Sb", "Sb", "Sb", "Sn", "Sn", "Pd", "Pd", "Pd", "Sn", "Sn", "Sn", "Sn", "Sn", "Sn", "Pd", "Pd", "Sn", "Sn", "Sn", "Sn", "Sn", "Sn", "Pd", "Pd", "Sn", "Sn", "Sn", "Sn", "Sn", "Sn", "Pd", "Pd", "Sn"], "cartesian_positions_angstrom": [[-1.403, 6.857, -15.435], [-1.768, 2.441, -15.039], [0.527, 4.488, -14.454], [-3.434, 4.843, -13.998], [-4.285, 8.012, -13.669], [-5.986, 4.227, -13.285], [0.346, 2.027, -13.304], [-0.342, 6.416, -12.352], [-2.951, 6.454, -11.798], [-6.128, 6.579, -11.667], [-1.713, 2.182, -11.611], [-6.558, 4.157, -10.093], [-2.238, 4.52, -10.054], [2.162, 4.373, -9.803], [-4.394, 4.272, -8.508], [-0.123, 4.377, -8.426], [-8.619, 4.355, -8.389], [-4.336, 6.461, -6.93], [-0.002, 2.2, -6.894], [-0.002, 6.517, -6.878], [-2.168, 2.168, -5.366], [-2.168, 6.504, -5.366], [2.168, 2.168, -5.366], [-2.168, 4.336, -3.833], [-6.504, 4.336, -3.833], [2.168, 4.336, -3.833], [4.336, 4.336, -2.3], [0.0, 4.336, -2.3], [-4.336, 4.336, -2.3], [0.0, 2.168, -0.766], [0.0, 6.504, -0.766], [-4.336, 6.504, -0.766], [-2.168, 6.504, 0.766], [2.168, 2.168, 0.766], [-2.168, 2.168, 0.766], [-6.504, 4.336, 2.3], [2.168, 4.336, 2.3], [-2.168, 4.336, 2.3], [0.0, 4.336, 3.833], [-4.336, 4.336, 3.833], [0.0, 0.0, 3.833], [0.0, 6.504, 5.366], [-4.336, 6.504, 5.366], [0.0, 2.168, 5.366], [2.18, 2.19, 6.904], [-2.176, 2.158, 6.91], [-2.172, 6.523, 6.892], [-2.144, 4.352, 8.415], [-6.445, 4.351, 8.43], [2.098, 4.339, 8.472], [0.019, 0.142, 9.861], [-4.26, 4.206, 9.996], [-0.088, 4.287, 10.099], [-4.343, 6.569, 11.234], [-0.276, 2.093, 11.631], [-4.068, 2.12, 11.675], [2.165, 2.676, 13.042], [-2.272, 7.043, 13.108], [2.226, 5.41, 13.376], [-4.194, 2.735, 14.411], [-6.219, 4.896, 14.631], [-3.521, 5.31, 15.103], [-0.175, 0.294, 15.131], [0.205, 4.436, 15.143], [-2.035, 2.495, 16.09], [-5.763, 3.081, 16.549], [2.067, 2.477, 16.489], [-4.041, 7.099, 17.335], [-1.863, 4.915, 17.454], [-4.355, 4.557, 18.615], [0.523, 0.861, 18.698], [0.746, 5.194, 18.482], [2.741, 3.006, 19.508], [-1.518, 3.011, 19.471], [-2.185, 6.654, 19.684], [-6.185, 4.854, 20.769], [-3.964, 2.648, 20.807], [-3.627, 5.21, 21.835], [0.001, 0.223, 21.918], [0.072, 4.448, 21.785], [2.027, 2.413, 22.922], [-1.968, 2.399, 22.776], [-5.728, 3.057, 23.037], [-4.023, 6.986, 23.851], [-1.674, 4.842, 24.13], [-4.146, 4.376, 25.138]]}}, {"contact_face": "(100)", "contact_strains_percent": [5.8, 4.9], "area_angstrom2": 94.0, "formula": "Ga37Pd17Sb35Sn40", "electron_barrier_eV": 0.41, "hole_barrier_eV": 0.13, "interface_energy_J_per_m2": 0.44, "k_mesh": [4, 4, 1], "largest_force_eV_per_angstrom": 0.089, "relaxation_settled": true, "thickest_mixed_layer_angstrom": 0.0, "contact_atoms": 57, "contact_atoms_over_3.6_angstrom_from_the_semiconductors": 33, "structure_from_the_learned_potential": {"lattice_angstrom": [[4.336, 8.672, 0.0], [-8.672, 4.336, 0.0], [-6.372, -1.25, 36.137]], "species": ["Sn", "Sn", "Sn", "Sn", "Sn", "Sn", "Sn", "Pd", "Sn", "Pd", "Pd", "Pd", "Pd", "Ga", "Ga", "Ga", "Ga", "Sb", "Sb", "Sb", "Sb", "Sb", "Ga", "Ga", "Ga", "Ga", "Ga", "Sb", "Sb", "Sb", "Sb", "Sb", "Ga", "Ga", "Ga", "Ga", "Ga", "Sb", "Sb", "Sb", "Sb", "Sb", "Ga", "Ga", "Ga", "Ga", "Ga", "Sb", "Sb", "Sb", "Sb", "Sb", "Ga", "Ga", "Ga", "Ga", "Ga", "Sb", "Sb", "Sb", "Sb", "Sb", "Ga", "Ga", "Ga", "Ga", "Ga", "Sb", "Sb", "Sb", "Sb", "Sb", "Ga", "Ga", "Ga", "Ga", "Ga", "Sb", "Sb", "Sb", "Sb", "Sb", "Ga", "Ga", "Ga", "Pd", "Sn", "Sn", "Sn", "Pd", "Sn", "Pd", "Sn", "Sn", "Sn", "Sn", "Pd", "Sn", "Sn", "Sn", "Sn", "Sn", "Sn", "Sn", "Sn", "Pd", "Pd", "Pd", "Pd", "Sn", "Sn", "Sn", "Sn", "Sn", "Sn", "Sn", "Sn", "Pd", "Pd", "Pd", "Pd", "Sn", "Sn", "Sn", "Sn", "Sn", "Sn", "Sn", "Sn"], "cartesian_positions_angstrom": [[-6.662, 6.021, -14.106], [-0.034, 8.351, -13.745], [-2.906, 11.252, -13.737], [-0.245, 4.84, -13.475], [-3.303, 2.549, -13.231], [-3.28, 5.836, -13.32], [-5.422, 9.336, -13.259], [-0.548, 2.181, -13.248], [3.146, 8.191, -13.332], [-2.727, 8.591, -12.909], [-5.382, 4.218, -12.506], [1.324, 6.569, -11.992], [-5.306, 7.052, -11.985], [-1.192, 10.534, -11.644], [-1.204, 6.564, -11.385], [-7.617, 6.445, -11.194], [-1.608, 2.176, -10.963], [2.064, 4.525, -10.2], [2.075, 8.456, -10.064], [-2.148, 8.678, -10.001], [-6.53, 4.238, -10.033], [-2.182, 4.486, -9.851], [-4.463, 8.714, -8.55], [4.25, 8.542, -8.49], [-4.425, 4.414, -8.413], [0.01, 4.322, -8.394], [0.025, 8.69, -8.396], [-0.001, 10.883, -6.905], [-4.35, 6.58, -6.921], [-4.336, 10.792, -6.889], [0.005, 2.099, -6.94], [0.011, 6.505, -6.877], [2.168, 6.504, -5.366], [-2.168, 2.168, -5.366], [-2.168, 6.504, -5.366], [-2.168, 10.84, -5.366], [-6.504, 6.504, -5.366], [2.168, 8.672, -3.833], [-2.168, 4.336, -3.833], [-2.168, 8.672, -3.833], [-6.504, 4.336, -3.833], [-6.504, 8.672, -3.833], [-4.336, 8.672, -2.3], [0.0, 0.0, -2.3], [0.0, 4.336, -2.3], [0.0, 8.672, -2.3], [-4.336, 4.336, -2.3], [-4.336, 10.84, -0.766], [0.0, 2.168, -0.766], [0.0, 6.504, -0.766], [0.0, 10.84, -0.766], [-4.336, 6.504, -0.766], [-2.168, 6.504, 0.766], [-2.168, 10.84, 0.766], [-6.504, 6.504, 0.766], [2.168, 6.504, 0.766], [-2.168, 2.168, 0.766], [-2.168, 8.672, 2.3], [-6.504, 4.336, 2.3], [-6.504, 8.672, 2.3], [2.168, 8.672, 2.3], [-2.168, 4.336, 2.3], [0.0, 4.336, 3.833], [0.0, 8.672, 3.833], [-4.336, 4.336, 3.833], [-4.336, 8.672, 3.833], [0.0, 0.0, 3.833], [0.0, 6.504, 5.366], [0.0, 10.84, 5.366], [-4.336, 6.504, 5.366], [-4.336, 10.84, 5.366], [0.0, 2.168, 5.366], [-6.514, 6.564, 6.941], [2.183, 6.479, 6.882], [-2.155, 2.125, 6.919], [-2.193, 6.514, 6.885], [-2.165, 10.849, 6.913], [-2.362, 8.677, 8.44], [-2.125, 4.341, 8.411], [-6.356, 8.736, 8.495], [2.326, 8.602, 8.464], [-6.632, 4.36, 8.467], [-0.037, 7.96, 9.538], [0.046, 4.736, 9.928], [-4.352, 4.286, 9.814], [-4.321, 8.944, 10.3], [1.955, 8.514, 11.748], [-0.304, 11.043, 11.638], [0.417, 2.428, 11.589], [-0.05, 6.663, 11.635], [-4.688, 6.525, 11.484], [-6.644, 4.604, 11.327], [-2.029, 8.64, 11.792], [2.192, 4.959, 11.96], [-4.27, 11.648, 10.546], [-2.1, 5.018, 12.349], [-2.1, 2.345, 12.797], [-5.907, 9.354, 14.834], [-4.048, 2.683, 14.66], [-6.714, 4.077, 13.937], [0.036, 6.504, 14.366], [-4.103, 6.713, 14.403], [2.615, 8.925, 14.687], [0.017, 3.061, 14.546], [-2.451, 9.405, 14.652], [-6.351, 6.862, 16.117], [0.087, 8.932, 16.105], [-4.157, 11.353, 15.542], [-2.15, 4.787, 15.161], [-4.555, 8.464, 17.685], [-2.343, 2.019, 17.464], [-8.222, 5.012, 16.983], [-1.882, 7.066, 16.805], [-4.544, 4.827, 16.886], [1.976, 7.009, 17.104], [0.603, 4.214, 17.622], [-1.622, 10.792, 17.495], [-2.1, 4.733, 18.341], [-4.193, 11.252, 18.584], [-6.428, 7.178, 19.516], [0.142, 9.34, 19.284], [-6.163, 9.862, 20.068], [-3.9, 3.293, 20.022], [-3.752, 6.472, 19.909], [2.84, 8.783, 19.872], [-6.725, 4.478, 19.869], [-0.344, 6.627, 19.644], [-0.398, 2.94, 20.441], [-2.622, 9.41, 20.162]]}, "structure_relaxed_in_r2scan": {"lattice_angstrom": [[4.336, 8.672, 0.0], [-8.672, 4.336, 0.0], [-6.441, -1.374, 36.124]], "species": ["Sn", "Sn", "Sn", "Sn", "Sn", "Sn", "Sn", "Pd", "Sn", "Pd", "Pd", "Pd", "Pd", "Ga", "Ga", "Ga", "Ga", "Sb", "Sb", "Sb", "Sb", "Sb", "Ga", "Ga", "Ga", "Ga", "Ga", "Sb", "Sb", "Sb", "Sb", "Sb", "Ga", "Ga", "Ga", "Ga", "Ga", "Sb", "Sb", "Sb", "Sb", "Sb", "Ga", "Ga", "Ga", "Ga", "Ga", "Sb", "Sb", "Sb", "Sb", "Sb", "Ga", "Ga", "Ga", "Ga", "Ga", "Sb", "Sb", "Sb", "Sb", "Sb", "Ga", "Ga", "Ga", "Ga", "Ga", "Sb", "Sb", "Sb", "Sb", "Sb", "Ga", "Ga", "Ga", "Ga", "Ga", "Sb", "Sb", "Sb", "Sb", "Sb", "Ga", "Ga", "Ga", "Pd", "Sn", "Sn", "Sn", "Pd", "Sn", "Pd", "Sn", "Sn", "Sn", "Sn", "Pd", "Sn", "Sn", "Sn", "Sn", "Sn", "Sn", "Sn", "Sn", "Pd", "Pd", "Pd", "Pd", "Sn", "Sn", "Sn", "Sn", "Sn", "Sn", "Sn", "Sn", "Pd", "Pd", "Pd", "Pd", "Sn", "Sn", "Sn", "Sn", "Sn", "Sn", "Sn", "Sn"], "cartesian_positions_angstrom": [[-6.635, 6.008, -14.122], [-0.03, 8.333, -13.717], [-2.903, 11.265, -13.798], [-0.272, 4.849, -13.495], [-3.334, 2.524, -13.225], [-3.258, 5.822, -13.339], [-5.376, 9.365, -13.195], [-0.517, 2.179, -13.246], [3.152, 8.183, -13.364], [-2.718, 8.565, -12.837], [-5.372, 4.221, -12.485], [1.3, 6.566, -11.941], [-5.262, 7.029, -11.985], [-1.316, 10.569, -11.633], [-1.216, 6.568, -11.361], [-7.578, 6.417, -11.208], [-1.618, 2.177, -11.005], [2.069, 4.51, -10.193], [2.05, 8.464, -10.064], [-2.146, 8.681, -9.961], [-6.537, 4.22, -9.994], [-2.174, 4.47, -9.845], [-4.472, 8.709, -8.549], [4.227, 8.528, -8.488], [-4.421, 4.425, -8.407], [0.019, 4.309, -8.385], [0.028, 8.697, -8.382], [0.001, 10.89, -6.899], [-4.348, 6.582, -6.912], [-4.34, 10.783, -6.885], [0.002, 2.084, -6.938], [0.012, 6.504, -6.877], [2.168, 6.504, -5.366], [-2.168, 2.168, -5.366], [-2.168, 6.504, -5.366], [-2.168, 10.84, -5.366], [-6.504, 6.504, -5.366], [2.168, 8.672, -3.833], [-2.168, 4.336, -3.833], [-2.168, 8.672, -3.833], [-6.504, 4.336, -3.833], [-6.504, 8.672, -3.833], [-4.336, 8.672, -2.3], [0.0, 0.0, -2.3], [0.0, 4.336, -2.3], [0.0, 8.672, -2.3], [-4.336, 4.336, -2.3], [-4.336, 10.84, -0.766], [0.0, 2.168, -0.766], [0.0, 6.504, -0.766], [0.0, 10.84, -0.766], [-4.336, 6.504, -0.766], [-2.168, 6.504, 0.766], [-2.168, 10.84, 0.766], [-6.504, 6.504, 0.766], [2.168, 6.504, 0.766], [-2.168, 2.168, 0.766], [-2.168, 8.672, 2.3], [-6.504, 4.336, 2.3], [-6.504, 8.672, 2.3], [2.168, 8.672, 2.3], [-2.168, 4.336, 2.3], [0.0, 4.336, 3.833], [0.0, 8.672, 3.833], [-4.336, 4.336, 3.833], [-4.336, 8.672, 3.833], [0.0, 0.0, 3.833], [0.0, 6.504, 5.366], [0.0, 10.84, 5.366], [-4.336, 6.504, 5.366], [-4.336, 10.84, 5.366], [0.0, 2.168, 5.366], [-6.517, 6.574, 6.939], [2.182, 6.479, 6.876], [-2.159, 2.121, 6.911], [-2.194, 6.506, 6.884], [-2.161, 10.838, 6.912], [-2.34, 8.674, 8.432], [-2.111, 4.332, 8.412], [-6.359, 8.731, 8.493], [2.322, 8.6, 8.466], [-6.624, 4.358, 8.44], [-0.019, 7.912, 9.528], [0.048, 4.773, 9.933], [-4.343, 4.313, 9.819], [-4.307, 8.951, 10.263], [2.004, 8.506, 11.852], [-0.297, 11.066, 11.663], [0.466, 2.436, 11.639], [-0.031, 6.68, 11.658], [-4.684, 6.568, 11.497], [-6.599, 4.606, 11.308], [-1.995, 8.678, 11.787], [2.232, 4.966, 11.976], [-4.287, 11.672, 10.536], [-2.095, 5.065, 12.403], [-2.094, 2.395, 12.794], [-5.854, 9.37, 14.822], [-4.018, 2.689, 14.687], [-6.691, 4.102, 13.939], [0.06, 6.504, 14.383], [-4.108, 6.715, 14.413], [2.655, 8.897, 14.728], [-0.002, 3.051, 14.585], [-2.445, 9.412, 14.628], [-6.33, 6.88, 16.114], [0.127, 8.937, 16.125], [-4.096, 11.352, 15.567], [-2.136, 4.788, 15.176], [-4.592, 8.477, 17.713], [-2.33, 2.006, 17.532], [-8.208, 5.043, 16.984], [-1.9, 7.092, 16.765], [-4.576, 4.826, 16.868], [1.955, 6.966, 17.08], [0.562, 4.174, 17.626], [-1.631, 10.798, 17.515], [-2.158, 4.74, 18.267], [-4.217, 11.26, 18.571], [-6.447, 7.172, 19.538], [0.105, 9.348, 19.298], [-6.178, 9.863, 20.054], [-3.869, 3.318, 20.028], [-3.802, 6.461, 19.88], [2.791, 8.781, 19.875], [-6.726, 4.469, 19.903], [-0.391, 6.615, 19.6], [-0.389, 2.936, 20.48], [-2.635, 9.389, 20.136]]}}, {"contact_face": "(100)", "contact_strains_percent": [-5.4, -6.2], "area_angstrom2": 37.6, "formula": "Ga14Pd8Sb16Sn16", "electron_barrier_eV": 0.41, "hole_barrier_eV": 0.13, "interface_energy_J_per_m2": 0.21, "k_mesh": [4, 4, 1], "largest_force_eV_per_angstrom": 0.112, "relaxation_settled": true, "thickest_mixed_layer_angstrom": 0.0, "contact_atoms": 24, "contact_atoms_over_3.6_angstrom_from_the_semiconductors": 16, "structure_from_the_learned_potential": {"lattice_angstrom": [[4.336, 4.336, 0.0], [-4.336, 4.336, 0.0], [-2.154, -2.17, 36.942]], "species": ["Pd", "Pd", "Sn", "Sn", "Sn", "Sn", "Pd", "Pd", "Sb", "Sb", "Ga", "Ga", "Sb", "Sb", "Ga", "Ga", "Sb", "Sb", "Ga", "Ga", "Sb", "Sb", "Ga", "Ga", "Sb", "Sb", "Ga", "Ga", "Sb", "Sb", "Ga", "Ga", "Sb", "Sb", "Ga", "Ga", "Sb", "Sb", "Pd", "Pd", "Sn", "Sn", "Sn", "Sn", "Pd", "Pd", "Sn", "Sn", "Sn", "Sn", "Sn", "Sn", "Sn", "Sn"], "cartesian_positions_angstrom": [[2.16, 6.505, -14.64], [-2.176, 6.505, -14.638], [1.414, 4.339, -13.074], [-1.435, 4.338, -13.074], [-0.008, 1.433, -12.998], [-0.009, 7.236, -12.986], [2.153, 2.168, -11.61], [2.163, 6.506, -11.608], [-2.16, 4.338, -9.987], [2.166, 4.337, -9.988], [0.003, 4.338, -8.449], [-4.332, 4.337, -8.442], [0.0, 2.172, -6.904], [0.0, 6.503, -6.904], [-2.168, 2.168, -5.366], [2.168, 2.168, -5.366], [-2.168, 4.336, -3.833], [2.168, 4.336, -3.833], [0.0, 0.0, -2.3], [0.0, 4.336, -2.3], [0.0, 2.168, -0.766], [0.0, 6.504, -0.766], [-2.168, 2.168, 0.766], [2.168, 2.168, 0.766], [-2.168, 4.336, 2.3], [2.168, 4.336, 2.3], [0.0, 0.0, 3.833], [0.0, 4.336, 3.833], [0.0, 2.168, 5.366], [0.0, 6.504, 5.366], [-2.168, 2.166, 6.906], [2.168, 2.166, 6.906], [-2.172, 4.333, 8.441], [2.168, 4.334, 8.442], [-0.004, 4.333, 9.981], [-0.002, -0.003, 9.986], [-0.001, 6.506, 11.524], [-0.001, 2.159, 11.526], [-2.169, 2.17, 13.149], [2.166, 2.171, 13.149], [1.434, 4.34, 14.533], [-1.436, 4.338, 14.532], [-0.002, 7.253, 14.614], [-0.002, 1.427, 14.614], [-2.166, 2.172, 16.184], [2.169, 2.169, 16.18], [-2.78, 4.328, 17.783], [2.777, 4.349, 17.784], [-0.011, 5.89, 17.791], [0.012, 2.79, 17.793], [2.184, 4.957, 20.704], [-2.173, 3.722, 20.703], [-0.62, 6.495, 20.7], [0.632, 2.179, 20.7]]}, "structure_relaxed_in_r2scan": {"lattice_angstrom": [[4.336, 4.336, 0.0], [-4.336, 4.336, 0.0], [-2.157, -2.166, 36.619]], "species": ["Pd", "Pd", "Sn", "Sn", "Sn", "Sn", "Pd", "Pd", "Sb", "Sb", "Ga", "Ga", "Sb", "Sb", "Ga", "Ga", "Sb", "Sb", "Ga", "Ga", "Sb", "Sb", "Ga", "Ga", "Sb", "Sb", "Ga", "Ga", "Sb", "Sb", "Ga", "Ga", "Sb", "Sb", "Ga", "Ga", "Sb", "Sb", "Pd", "Pd", "Sn", "Sn", "Sn", "Sn", "Pd", "Pd", "Sn", "Sn", "Sn", "Sn", "Sn", "Sn", "Sn", "Sn"], "cartesian_positions_angstrom": [[2.163, 6.504, -14.565], [-2.174, 6.503, -14.568], [1.385, 4.335, -13.044], [-1.396, 4.336, -13.044], [-0.005, 1.428, -12.868], [-0.005, 7.241, -12.866], [2.164, 2.166, -11.558], [2.164, 6.504, -11.553], [-2.164, 4.338, -9.989], [2.157, 4.333, -9.99], [-0.003, 4.336, -8.46], [-4.339, 4.336, -8.46], [-0.001, 2.168, -6.912], [-0.0, 6.504, -6.911], [-2.168, 2.168, -5.366], [2.168, 2.168, -5.366], [-2.168, 4.336, -3.833], [2.168, 4.336, -3.833], [0.0, 0.0, -2.3], [0.0, 4.336, -2.3], [0.0, 2.168, -0.766], [0.0, 6.504, -0.766], [-2.168, 2.168, 0.766], [2.168, 2.168, 0.766], [-2.168, 4.336, 2.3], [2.168, 4.336, 2.3], [0.0, 0.0, 3.833], [0.0, 4.336, 3.833], [0.0, 2.168, 5.366], [0.0, 6.504, 5.366], [-2.168, 2.168, 6.917], [2.168, 2.168, 6.916], [-2.168, 4.337, 8.47], [2.168, 4.336, 8.47], [0.0, 4.336, 10.029], [-0.0, 0.001, 10.028], [0.003, 6.513, 11.569], [-0.001, 2.161, 11.569], [-2.166, 2.172, 13.143], [2.169, 2.17, 13.14], [1.438, 4.34, 14.464], [-1.429, 4.338, 14.463], [0.003, 7.281, 14.639], [0.003, 1.397, 14.64], [-2.163, 2.172, 16.177], [2.173, 2.171, 16.175], [-2.778, 4.335, 17.718], [2.787, 4.343, 17.717], [0.003, 5.864, 17.727], [0.006, 2.814, 17.728], [2.176, 4.967, 20.536], [-2.164, 3.71, 20.536], [-0.649, 6.505, 20.526], [0.662, 2.17, 20.526]]}}], "notes_on_the_results": {"notes": ["in cells 1 and 3 the two interfaces together are rich in the semiconductor's anions, as the search could choose among a face's endings and add atoms; a real contact with fewer to draw on could have another barrier", "the search could add or remove atoms at the chemical potentials given, as if from a reservoir, and the interface energy includes what that gained; had the two crystals been their only source, with pure elements left over, the same cells would give 0.68 J/m², or less if those elements reacted in turn", "the calculated gap is 0.2 to 0.4 eV narrower than the measured one"]}, "run_times": ["structure search with the learned potential PET-MAD, 3 runs (54 to 129 atoms): 303 to 493 s each on 16 vCPUs (AMD EPYC, Intel Xeon).", "r²SCAN relaxation in our DFT code, 3 runs (54 to 129 atoms): 41 to 186 s each on 16 vCPUs (AMD EPYC).", "r²SCAN single point in our DFT code (86 atoms): 620 s on 16 vCPUs (AMD EPYC).", "r²SCAN single point in our DFT code (129 atoms): 319 s on 60 vCPUs (Intel Xeon).", "r²SCAN single point in our DFT code (54 atoms): 41 s on 16 vCPUs (AMD EPYC)."]}